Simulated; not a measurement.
{"formula": "Zn2SiO4", "space_group": "Pnma", "property": "point defect", "of": {"defect": "Al on Si's site"}, "method": {"name": "HSE06 supercell at one k-point, with the atoms held where r²SCAN left them after a search in PBEsol, and corrected for its size", "program": "VASP 6.6.1, with our DFT code for the band gap and the permittivities, and pydefect 0.10.1 for the correction", "known_error": "Only two deep acceptors' levels were checked, which were 0.06 and 0.13 eV deeper than measured; it binds localised holes less deeply than our study in r²SCAN, by up to 2 eV in the widest gaps."}, "notes": ["Charges from +1 to −1 were calculated, in a supercell of 112 atoms whose images lie 12.1 Å apart. There, at one mean-value k-point, away from Γ, VASP relaxed ten defect structures with PBEsol, and then, with r²SCAN, the best at each charge that the defect held. A relaxation stops, often at its first step in the second functional, once it is predicted to gain under 4 meV more in the first or 8 meV in the second, and that gain is counted. One that runs out of steps may have up to 50 meV left. The size correction (after Kumagai and Oba) uses a static permittivity of 6.2 to 6.8 by axis.", "Only the nearest neighbours are listed, so longer bonds may be left out.", "The remaining notes are on the crystal's structure and ground state.", "The measured crystal that matches it was made under high pressure, and may be only metastable at normal pressure.", "A real form can lie above another if it is made at high pressure or temperature. DFT can also misrank two forms, as r²SCAN puts rutile above anatase, and hcp Co above bcc.", "The gap in r²SCAN is typically 20 to 30% too narrow, by our tests."], "caution": "Some of these results are doubtful; see the notes after them.", "structure": {"cell": {"a": 10.279, "b": 6.657, "c": 5.064}, "sites": [["Zn", "8d", 0.156, 0.0004, 0.1755], ["Si", "4c", 0.4079, 0.25, 0.1767], ["O", "4c", 0.0606, 0.25, 0.2383], ["O", "4c", 0.3878, 0.25, 0.8567], ["O", "8d", 0.1629, 0.5497, 0.795]], "relaxed_in": "r²SCAN", "starting_structure": "a measured one from the Crystallography Open Database"}, "values": {"host_band_gap_eV": 4.71, "stable_charges": [0, -1], "further_charges_may_be_stable": true, "transition_levels": [{"charges": "0/-1", "above_valence_band_eV": 1.32, "below_conduction_band_eV": 3.38}]}, "ground_state": {"method": "r²SCAN", "program": "our DFT code", "energy_above_hull_meV_per_atom": 14, "magnetic_order": "none"}, "notes_on_the_results": {"notes": ["VASP then ran HSE06 on three of the defect's structures and on the perfect cell, with the atoms held. Those are the states that were stable in r²SCAN or might become so, and the hybrid hasn't tested any other charge. The valence-band top is the perfect cell's highest level, moved by r²SCAN's step from its k-point to the true top, and the gap of 4.7 eV is HSE06's by our DFT code.", "As the Fermi level rises through the gap, the defect's charge goes from 0 to −1. (0/−1) lies 1.32 eV above the valence-band top and 3.38 eV below the conduction-band bottom. No positive state was found to be stable in the gap (but no starting structure put a second hole into the first one's distortion).", "Counting from the valence-band top, the study from r²SCAN's energies, in the same gap, has (0/−1) at 1.92 eV. That study's energy at a charge of 0 isn't plain r²SCAN's, whose self-interaction tends to spread a carrier. The trapped hole's energy is taken from its orbital, as calculated in the same structure without that carrier.", "At a charge of −1, it has 4 O at 1.74 Å, where Si had 4 O at 1.63 Å. At a charge of 0, with one unpaired electron and 95% of the atoms' spin on two O, it has 4 O at 1.71 to 1.77 Å, where Si had 4 O at 1.63 Å.", "With self-interaction taken out, the study in r²SCAN traps a hole 1.92 eV from the valence-band top, at a charge of 0. Methods can differ by half an eV or more on such a carrier, even on one structure.", "HSE06 often makes so wide a gap too narrow, by a few tenths of an eV or, in the widest, by over 2 eV, so levels may lie further from one edge or both than is given, and one just inside the true gap may be missed.", "The remaining notes are on the crystal's structure and ground state.", "The crystal lies 14 meV per atom above another structure of this formula, a measured one (COD 9007627) in space group R-3."]}, "run_times": {"this_property": ["Our DFT code, r²SCAN single point (28 atoms, 36 k-points): 15 s on 4 vCPUs (AMD EPYC).", "Our DFT code, HSE06 single point (28 atoms, 18 k-points): 49 s on 16 vCPUs (AMD EPYC).", "Our DFT code, r²SCAN single point with band energies (28 atoms, 64 k-points, bands at 4 k-points): 20 s on 4 vCPUs (AMD EPYC).", "Our DFT code, r²SCAN DFPT Γ-point phonons, permittivity and Born charges with their ground state (28 atoms, 36 k-points, further k-points of its own for the field's response): 82 s on 16 vCPUs (AMD EPYC).", "pydefect, finite-size charge corrections, 17 runs: 2 to 4 s each on 4 vCPUs (AMD EPYC), summing to 49 s.", "Its runs, timed or not, include those on the perfect crystal, and the semilocal search for the defect's structures."]}}